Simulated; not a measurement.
{"formula": "SrZn2MnF8", "space_group": "I-4", "property": "magnetocrystalline anisotropy and orbital moments", "method": {"name": "r²SCAN with spin–orbit coupling, in the projected form, by second variation", "program": "dft", "known_error": "On insulators with first-row d³ or high-spin d⁵ ions in our tests, it missed the measured anisotropy by up to 0.35 meV per magnetic atom. On eight of those in the DFT code, second variation missed by up to 0.13 meV, which was half of that crystal's measured value, and gave the wrong sign for one with a tiny anisotropy. r²SCAN has no unique form for spins that can tilt. On 60 random magnets with small cells, in the DFT code but with older PAW data and coarser k-meshes, the spin–orbit part in its multicollinear form, which we trust less, differed from the projected form's by a median of 21%, and had the other sign for 6. In the projected form, second variation came within 10% of self-consistent runs for 56 of the 58 of those that had both."}, "notes": ["These values belong to the calculated collinear order, which may well not be the real one, and another order would have others.", "The anisotropy is for 0 K, and includes the dipolar energy.", "The remaining notes are on the crystal's structure and ground state.", "In our tests on five chlorides and bromides, the gap in r²SCAN with a U was up to 1.5 eV too narrow. We have tested no fluoride, whose gap may be several eV too narrow.", "r²SCAN+U can choose the wrong magnetic order, or give one to a crystal that really has none."], "caution": "Some of these results are doubtful; see the notes after them.", "values": {"anisotropy_constant_MJ_per_m3": -0.011, "anisotropy_energy_meV_per_magnetic_atom": -0.01, "easy_plane_at_right_angles_to": "c", "direction_is_clear_of_the_known_error": false, "spin_magnetisation_T": 0.38}, "structure": {"cell": {"a": 5.276, "c": 11.105}, "sites": [["Sr", "2a", 0, 0, 0], ["Zn", "2b", 0, 0, 0.5], ["Zn", "2c", 0, 0.5, 0.25], ["Mn", "2d", 0, 0.5, 0.75], ["F", "8g", 0.1612, 0.2614, 0.5934], ["F", "8g", 0.1925, 0.7601, 0.1695]], "relaxed_in": "r²SCAN+U (U = 1.7 eV on Mn)", "starting_structure": "a calculated one from the Alexandria database"}, "ground_state": {"method": "r²SCAN+U", "program": "dft", "energy_above_hull_meV_per_atom": 44, "magnetic_order": "ferromagnetic", "kind_of_order_is_decided_in_this_method": false}, "notes_on_the_results": {"notes": ["Spin–orbit coupling is added to the collinear state by second variation. In r²SCAN the spin moments within atomic spheres are Mn 4.40 μB. This calculation leaves out the U, so its moments and gap differ from the ground state's. Without spin–orbit coupling, and on a rough k-mesh, the gap is about 3.4 eV.", "The spins come out lying in the plane at right angles to c. Along c they cost 0.0104 meV per magnetic atom more, so K = −0.0108 MJ/m³. K is less than semilocal functionals usually miss by in an insulator, so which direction is easier isn't settled.", "In meV per magnetic atom, the energy along a less that along c is made of −0.0011 from spin–orbit coupling in second variation and −0.0093 from the dipolar fields between the atoms (without a sample's shape). Half the change in each element's spin–orbit energy is Sr +0.0000, Zn +0.0000, Mn −0.0024, F +0.0014. That splits what two elements cause together equally between them, and would add up to the first part if second order were exact.", "Orbital moments projected on orthogonalised (Löwdin) atomic orbitals are all under 0.002 μB.", "The anisotropy field 2|K|/M would be 0.072 T, but no field, magnetic hardness or energy product is given as a value, since K's sign isn't settled.", "The dipolar part is summed over the spin density of the run without spin–orbit coupling. It leaves out each atom's field on itself, taking an atom to be all the points that lie nearest to it. With touching spheres as the atoms, it would be −0.0099 meV per magnetic atom, in place of −0.0093.", "In its projected form, r²SCAN sees the spin density only along the direction that is being tested, so a tilt of the spins away from that direction has no exchange field.", "The finest k-mesh has 600 points, with a smearing of 0.05 eV. The directions are compared by their free energies at that smearing. The PAW data and the cutoff, of 627 eV, are the defaults of the DFT code.", "The remaining notes are on the crystal's structure and ground state.", "The magnetic order is undecided, since the lowest states are too close to rank with confidence.", "The gap depends on the order: in r²SCAN+U and on the same k-points, another state, with opposed spins and no net moment, has a gap that is 0.20 eV wider."]}, "run_times": {"this_property": ["r²SCAN single point (12 atoms, 75 k-points, spin-polarised): 14 s on 4 vCPUs (Intel Xeon).", "NumPy and SciPy, dipolar sum over the spin density: 9 s on 4 vCPUs (Intel Xeon).", "r²SCAN single point with force-theorem magnetic anisotropy, continued from the converged state (12 atoms, 75 k-points, 600-point k-mesh for the non-self-consistent bands, spin-polarised): 2.5 min on 4 vCPUs (Intel Xeon).", "Together these used 11 vCPU-minutes."]}}